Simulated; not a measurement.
{"formula": "Ta2V3Si", "space_group": "P6_3/mmc", "property": "surface energy and work function", "of": {"face": "(1 1 -2 0)", "termination": "half a plane of V, with Ta2VSi at 1.20 Å beneath it as cut"}, "method": {"name": "r²SCAN on a slab", "program": "dft", "known_error": "In our r²SCAN tests, work functions were 0.2 eV too low on average and up to 0.7 (37 faces of 16 crystals), and five elements' mean surface energies within 21% of measurement; compounds' are untested."}, "notes": ["The surface stress is rough: in our test on one face of a metal, it went from 0.8 to 1.9 N/m with the mesh and the thickness.", "The cut leaves half of one plane on each side, and a face that ends in a whole plane can have very different values.", "The slab is bare and stoichiometric. A learned potential (PET-OMat) chose its cut and starting positions, from which r²SCAN relaxed it. A reconstruction may have been missed, and no other thickness was tried.", "The values leave out spin–orbit coupling."], "values": {"surface_energy_J_per_m2": 2.66, "work_function_eV": 3.72, "tensile_surface_stress_averaged_over_directions_N_per_m": 2.7, "outer_atoms_move_out_from_slab_middle_A": {"V": -0.14}}, "structure": {"cell": {"a": 4.915, "c": 8.349}, "sites": [["Ta", "4f", "1/3", "2/3", 0.0616], ["V", "6h", 0.8292, 0.6584, 0.25], ["Si", "2a", 0, 0, 0]], "relaxed_in": "r²SCAN", "starting_structure": "a calculated one from the Materials Project", "slab": {"atoms": 60, "thickness_A": 12.3, "surface_cell": {"a": 8.35, "b": 8.51, "gamma": 90.0}}}, "ground_state": {"method": "r²SCAN", "program": "dft", "energy_above_hull_meV_per_atom": 36, "magnetic_order": "none"}, "notes_on_the_results": {"notes": ["The cut breaks 22.5 Ta–V (2.92 Å), 11.3 Ta–Si (2.88 Å), 11.3 V–Si (2.54 Å), 11.3 V–V (2.52 Å) and 5.6 Ta–Ta (3.02 Å) bonds per nm², for the two new faces together.", "Another cut of this face gives 2.75 J/m², as the mean of its two sides."]}, "run_times": {"this_property": ["The learned potential PET-OMat, first guess at the structure, which DFT may not use (12 atoms): 12 s on 4 vCPUs (AMD EPYC).", "The learned potential PET-OMat, screening and relaxations of candidate slabs, 3 runs (at most 112 atoms): from 44 s (1 face) to 3.2 min (12 faces) on 16 vCPUs, summing to 5.7 min.", "r²SCAN relaxation in a fixed cell, 5 runs (cell with vacuum): from 35 s (24 atoms, 64 k-points, 6 steps) to 2.5 min (36 atoms, 40 k-points, 13 steps) on 16 vCPUs (AMD EPYC), summing to 8.3 min.", "r²SCAN single point, 6 runs: from 25 s (24 atoms, 121 k-points, cell with vacuum) to 97 s (72 atoms, 42 k-points, cell with vacuum) on 16 vCPUs (AMD EPYC), summing to 5.7 min.", "r²SCAN single point, 3 runs: from 27 s (12 atoms, 968 k-points) to 1.8 min (24 atoms, 672 k-points) on 4 vCPUs, summing to 3.5 min.", "Together these used 5.5 vCPU-hours.", "These runs were for 5 cuts of its faces together."]}}